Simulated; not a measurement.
{"property": "adsorption energy", "adsorbate": "CNMe", "adsorbate_name": "methyl isocyanide", "adsorbate_formula": "C2H3N", "surface": "α-cristobalite SiO₂(101) with 4.9 single silanols per nm²", "series": ["Adsorption of CNMe on the metals, nitrides and oxides that meet in selective deposition, changing the surface"], "definition": "The energy of the slab with one adsorbate, less those of the relaxed clean slab and the free adsorbate, so that a negative one means binding. It has no zero-point, thermal or spin–orbit term.", "method": "Plane-wave PAW DFT, with a dipole correction and Gaussian smearing of 0.01 eV, extrapolated to none. r²SCAN+rVV10 relaxed the slabs at a cutoff of 570 eV with the Γ point. rev-vdW-DF2, RPBE-D3, HSE06-D3 and ωB97M-V are self-consistent single points on those structures, at 510 eV (570 for ωB97M-V). D3 is the dftd3 library's, with zero damping for RPBE and Becke–Johnson damping for HSE06. The free adsorbate is in a box, at Γ. The DFT code's cutoffs are the middle of a smooth edge, and its single points have its search for lower electronic states. The slab's runs have no spin, and that with the adsorbate was tested for a magnetic state.", "slab": "The slab was cut from the bulk crystal, with two sheets of tetrahedra. Its lowest layers are held at the bulk's places, and their cut bonds are capped with H. Its top was annealed with the learned potential PET-MAD-S 1.6, and r²SCAN+rVV10 then chose among several forms. Its cell has 64 O, 32 Si and 16 H, and one adsorbate on one side, which is 0.61 per nm².", "search": "The learned potential PET-MAD with D3 proposed poses from 80 starts and 48 further moves. DFT took a few steps in 10 trials, and went on to relax 5. The search was for the whole molecule, and didn't look for its reactions, whose products may lie much lower. Starts were put in contact, so a barrier may lie between the gas and a structure here.", "known_errors": "Against 14 measured energies of small molecules on hydroxylated silica, r²SCAN+rVV10 failed our check. It missed them by 0.51 eV on average (95% of their mean), mostly binding too strongly, and changes between like cases by 0.30 eV (326%). The other methods' errors in the energies were 83% in rev-vdW-DF2, 78% in RPBE-D3, 101% in HSE06-D3 and 93% in ωB97M-V. All but one of those cases set a powder against the best site of a small patch of glass, which has deep hollows and strained Si. They leave out additions across a Si–O bond, by a rule made after the first results. On quartz, the one crystal, r²SCAN+rVV10's error was 5%. In 76 adsorptions of molecules on silicon and, less often, its oxide and nitride, mostly weak ones, the mean differences from our values corrected to CCSD(T) were 8% (0.05 eV) for r²SCAN+rVV10, 10% for rev-vdW-DF2, 12% for ωB97M-V, 15% for RPBE-D3 and 17% for HSE06-D3. In 70 random cases, two searches that were at least as thorough as this one differed by over 0.05 eV in five (by up to 1.2 eV, or about 50%), and in a sixth only one of them found a minimum with the molecule whole. So a lower structure is missed in a few per cent or more. In 25 cases, 1.3 to 2 times the area moved the energy by 0.02 eV on average (1%), and 0.19 at most. In 27 cases on nine crystalline faces, a slab half as thick again moved it by 0.01 eV on average (1%) and 0.08 at most, but on rutile TiO₂(110) the thickness moved it by up to 0.3 eV (12%).", "adsorption_energy_eV": {"r²SCAN+rVV10": -0.68, "rev-vdW-DF2": -0.63, "RPBE-D3": -0.6, "HSE06-D3": -0.71, "ωB97M-V": -0.64}, "agreement": "The 5 functionals agree on the sign. They span 0.11 eV, or 16% of r²SCAN+rVV10's value.", "log10_of_the_desorption_rate_per_s": {"about": "Only an estimate, which takes the binding energy for the barrier. Its prefactor of 1e16 per second is assumed, and could be off by two or three powers of ten. Each 0.1 eV of error in the energy is about another, and r²SCAN+rVV10 mostly binds too strongly, so the true rate is probably higher, and may lie outside the range. A reaction may come first.", "150 °C": {"r²SCAN+rVV10": 8, "range_over_the_functionals": [8, 9]}, "300 °C": {"r²SCAN+rVV10": 10, "range_over_the_functionals": [10, 11]}}, "in_r²SCAN+rVV10": {"geometry": {"about": "A bond here is a distance within 0.4 Å of the sum of two covalent radii, or 0.3 Å with H.", "binding": "No atom of it is within bonding distance of the surface, and it has no ordinary hydrogen bond.", "pair_that_comes_nearest_to_a_bond_ang": {"adsorbate C to surface H": 1.91}, "height_of_its_lowest_C_over_the_outermost_O_ang": 1.15, "its_most_changed_bonds_free_and_adsorbed_ang": {"C–N": [[1.167, 1.16], [1.413, 1.415]], "C–H": [[1.089, 1.09], [1.089, 1.089], [1.089, 1.089]]}, "largest_move_in_the_slab_but_for_H_ang": {"O": 0.36}, "shortest_distance_to_its_periodic_images_ang": 9.91}, "parts_of_the_energy_eV": {"straining_the_slab": 0.17, "straining_the_adsorbate": 0.0, "joining_the_two_in_those_shapes": -0.85}, "rVV10's_term_within_the_whole_eV": -0.17, "bader_charges_e": {"net_on_the_adsorbate's_atoms": 0.05}, "dipole_of_the_free_adsorbate_debye": 4.01, "shift_of_the_vacuum_level_on_adsorption_eV": -0.25, "vibrations": {"about": "Harmonic and unscaled. The slab is fixed. Modes against the surface are rough, and those under 100 cm⁻¹ aren't listed.", "free_per_cm": [3122, 3121, 3042, 2221, 1485, 1485, 1443, 1141, 1140, 958, 277, 277], "adsorbed_per_cm": [3133, 3124, 3042, 2266, 1478, 1472, 1438, 1140, 1134, 954, 328, 318, 153, 119, 108], "change_of_zero_point_energy_on_adsorption_eV": 0.04}, "other_relaxed_structures": [{"binding": "No atom of it is within bonding distance of the surface, and it has no ordinary hydrogen bond.", "energy_from_the_same_zero_eV": -0.64}, {"binding": "It has become C2H4NO (with OH from the slab, bonded to the surface's Si). Within the slab 1 Si–O bond opened.", "energy_from_the_same_zero_eV": -0.17}], "structure": {"about": "In Å, from the slab's nearest atom, with z along the outward normal.", "cell_ang": [[12.857, 0.0, 0.0], [-2.052, 12.692, 0.0], [0.0, 0.0, 29.0]], "adsorbate": ["C -1.67 0.13 0.90", "N -2.83 0.21 1.01", "C -4.24 0.30 1.07", "H -4.53 0.91 1.93", "H -4.61 0.77 0.16", "H -4.66 -0.70 1.17"], "nearest_atoms_of_the_slab": ["H 0.00 0.00 0.00", "O -5.01 -2.93 -0.27", "O -4.63 2.14 -2.30", "O 0.75 0.06 -0.64", "O -3.45 -1.23 -1.63", "O -2.84 3.13 -0.61", "H -1.92 3.10 -0.28", "Si -3.07 2.49 -2.09", "Si -4.71 -2.23 -1.71", "O -2.26 1.10 -2.23", "O -7.14 2.00 -1.61", "O -6.03 -1.36 -2.06", "H -4.75 -3.86 -0.17", "H 0.78 2.54 -0.11", "O -0.94 -1.10 -2.42", "Si -2.40 -0.46 -2.60", "Si -6.10 2.76 -2.57", "Si 0.59 -0.67 -2.07"]}}, "orbital_levels_from_the_vacuum_eV": {"about": "A thin slab's edges differ from a thick crystal's, and may be those of either face. An empty level within 1.2 eV of the vacuum is left out.", "r²SCAN+rVV10": {"clean_slab_over_the_whole_zone": {"highest_filled": -8.31, "lowest_empty": -1.59}, "free_adsorbate": {"highest_filled": -7.51}, "with_the_adsorbate_on_the_mesh": {"highest_filled": -7.95, "lowest_empty": -1.34, "shares_of_those_on_the_adsorbate": [0.0, 0.1]}}, "HSE06": {"clean_slab_over_the_whole_zone": {"highest_filled": -9.17, "lowest_empty": -1.4}, "free_adsorbate": {"highest_filled": -8.34}, "with_the_adsorbate_on_the_mesh": {"highest_filled": -8.86, "shares_of_those_on_the_adsorbate": [0.0]}}}, "runs_below": "They are those on the slab with its adsorbate, and any that ran out of memory. The references' had like inputs, and are left out with their warnings. The first steps were stopped after six on purpose, which the DFT code can call a failure.", "run_times": ["search for poses with the learned potential PET-MAD-S 1.6.0 and D3 (118 atoms): 1,643 s on 16 vCPUs (AMD EPYC).", "r²SCAN+rVV10 first steps from several poses in the DFT code, 3 runs (118 atoms): 206 to 412 s each on 8 vCPUs (AMD EPYC, Intel Xeon).", "r²SCAN+rVV10 relaxation, 5 runs (118 atoms): 52 to 290 s each on 8 vCPUs (AMD EPYC).", "r²SCAN+rVV10 forces at displaced structures, for vibrations, in the DFT code (118 atoms): 1,329 s on 8 vCPUs (AMD EPYC).", "r²SCAN+rVV10 single point, 3 runs (118 atoms): 142 to 202 s each on 8 vCPUs (AMD EPYC).", "rev-vdW-DF2 and RPBE single points (118 atoms): 50 s on 8 vCPUs (AMD EPYC).", "HSE06 single point (118 atoms): 11 s on one H200.", "ωB97M-V single point (118 atoms): 18 s on one H200."]}